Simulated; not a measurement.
{"formula": "Cd2SiAs4", "space_group": "Pnma", "property": "self-trapping of a carrier as a small polaron", "of": {"carrier": "electron"}, "method": {"name": "r²SCAN supercell at one k-point, searched from several distortions in PBEsol, with the carrier's self-interaction avoided by taking its energy from an orbital of the distorted, neutral cell and its forces from a run with a twentieth of it", "program": "VASP 6.6.1, with our DFT code for the permittivities", "known_error": "In 34 cases in oxides and halides, of which only three were free holes, it agreed with measurement on whether a carrier traps itself."}, "notes": ["A starting distortion around a single atom was calculated for Cd and Si, and for no other element.", "Only a few of the crystal's bonds and sites were distorted, so a trap elsewhere isn't ruled out."], "structure": {"cell": {"a": 7.279, "b": 7.362, "c": 12.652}, "sites": [["Cd", "8d", 0.0986, 0.0158, 0.13], ["Si", "4c", 0.4187, 0.25, 0.9195], ["As", "4c", 0.1049, 0.25, 0.9625], ["As", "4c", 0.1099, 0.25, 0.4264], ["As", "8d", 0.0389, -0.005, 0.673]], "relaxed_in": "r²SCAN", "starting_structure": "a guess, made by putting other elements into another crystal's structure, and relaxing or resizing it with learned potentials"}, "values": {"trapping_energy_eV": 0.0}, "ground_state": {"method": "r²SCAN", "program": "our DFT code", "energy_above_hull_meV_per_atom": 6, "magnetic_order": "none"}, "notes_on_the_results": {"notes": ["The supercell has 56 atoms, and its images lie 10.4 Å apart. In that cell, at one mean-value k-point, away from Γ, VASP relaxed three starting distortions with PBEsol, in which none bound the electron, and then the likeliest of them with r²SCAN. In r²SCAN, at that k-point, the undistorted cell's lowest empty orbital is 72% on As, 21% on Cd and 8% on Si, counting only what lies within spheres about the atoms, which would miss much of it if it is s-like.", "No self-trapped electron was found. From the likeliest starting structure it spread too far to count as localised in both functionals, even when the forces that it exerts on the atoms were artificially increased. So the trapping energy is given as 0. A large polaron, wider than the cell, isn't ruled out.", "The remaining notes are on the crystal's structure and ground state.", "At its size, the gap in r²SCAN is typically 20 to 40% too narrow, by our tests, and can be under half the real one."]}, "run_times": {"this_property": ["Our DFT code, r²SCAN single point (28 atoms, 18 k-points): 19 s on 4 vCPUs (Intel Xeon).", "Our DFT code, r²SCAN DFPT Γ-point phonons, permittivity and Born charges with their ground state (28 atoms, 36 k-points, 144-point k-mesh for the density and further k-points of its own for the field's response): 10 min on 16 vCPUs (Intel Xeon)."]}}